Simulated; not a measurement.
{"formula": "CrP4", "space_group": "C2/c", "property": "relaxed structure and ground state", "method": {"name": "PBE+D3", "program": "dft", "in_general": "The crystal is relaxed with density functional theory in a plane-wave PAW code, using PBE+D3, with spin. That is PBE, a GGA functional, with the D3(BJ) correction for dispersion forces. DFT starts from a learned potential's guess (PET-MAD or PET-OMat) where that lies near the starting structure, and from the starting structure too where the guess goes far. A few collinear magnetic orders are tried wherever a moment survives, and the relaxation keeps the starting symmetry unless such an order lowers it. All this is at 0 K, for perfectly ordered crystals, without zero-point energy, spin–orbit coupling or a Hubbard U."}, "values": {"volume_Å3_per_atom": 14.41, "density_g_per_cm3": 4.05, "formation_energy_eV_per_atom": -0.386, "band_gap_eV": 0.0, "magnetic_order": "none"}, "structure": {"cell": {"a": 5.144, "b": 10.631, "c": 5.613, "beta": 110.13}, "sites": [["Cr", "4e", 0, 0.0585, 0.25], ["P", "8f", 0.2269, 0.2838, 0.8079], ["P", "8f", 0.2274, 0.4093, 0.3248]], "relaxed_in": "PBE+D3", "starting_structure": "a calculated one from the Materials Project", "before_relaxation": {"space_group": "C2/c", "cell": {"a": 5.174, "b": 10.696, "c": 5.725, "beta": 110.62}, "sites": [["Cr", "4e", 0, 0.061, 0.25], ["P", "8f", 0.2263, 0.2801, 0.8097], ["P", "8f", 0.2274, 0.4114, 0.3226]]}}, "notes_on_the_results": {"notes": ["Relaxed CrP₄: space group C2/c, 10 atoms in the primitive cell, 14.41 Å³ per atom, 4.05 g/cm³", "Neighbours: Cr has 6 P (2 at 2.25, 2 at 2.28 and 2 at 2.34 Å) and 2 Cr at 3.07 Å [CrP₆ octahedron, angles 82 to 96°]. P1 has 3 P (1 at 2.20, 1 at 2.21 and 1 at 2.22 Å) and 1 Cr at 2.28 Å. P2 has 2 P at 2.20 and 2.22 Å and 2 Cr at 2.25 and 2.34 Å.", "Formation energy: −0.386 eV per atom, from antiferromagnetic bcc Cr (space group Im-3m) and black P (space group Cmce; measured enthalpies usually start from red P or else from white P, which lies higher).", "Magnetism: no moments. No lower state came from starting with parallel or opposed spins.", "Band gap (PBE+D3): none, as the valence and conduction bands overlap, by at least 0.17 eV. The density of states at the Fermi level, averaged over about 0.1 eV, is 0.12 per eV per atom."]}, "run_times": {"this_calculation": ["PBE+D3 single point, 12 runs (10 atoms): from 6 s (80 k-points, spin-polarised) to 20 s (240 k-points, spin-polarised, light settings) on 4 vCPUs (AMD EPYC), summing to 2.4 min.", "PBE+D3 single point, 10 runs (20 atoms, spin-polarised, light settings): from 6 s (120 k-points) to 29 s (147 k-points) on 16 vCPUs, summing to 1.9 min.", "PBE+D3 relaxation (10 atoms, 120 k-points, 6 steps): 14 s on 4 vCPUs (AMD EPYC).", "PBE+D3 relaxation, 3 runs: from 11 s (10 atoms, 288 k-points, 4 steps) to 58 s (20 atoms, 126 k-points, spin-polarised, 9 steps) on 16 vCPUs, summing to 92 s.", "PBE+D3 single point with band energies, 2 runs (10 atoms, 360 k-points): 13 s (bands at 452 k-points) and 21 s (bands at 1,523 k-points) on 16 vCPUs.", "PBE+D3 single point with band energies, 2 runs (10 atoms, 360 k-points, bands at 26 k-points): 7 to 8 s each on 4 vCPUs (AMD EPYC).", "s-dftd3, D3 dispersion energies at several volumes (10 atoms): 2 s on 4 vCPUs (AMD EPYC).", "Together these used 76 vCPU-minutes."]}}